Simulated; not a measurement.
{"material": "amorphous Mg₀.₇Ga₀.₃O₁.₁₅ on 3C-SiC", "family": "amorphous insulators on silicon, germanium and other cubic channels", "design": {"channel": "3C-SiC", "host": "Mg", "guest": "Ga", "share": 0.3, "nitrogen": 0}, "what": "one periodic stack of amorphous Mg₀.₇Ga₀.₃O₁.₁₅ and 3C-SiC(001), with two interfaces", "formula": "Ga14Mg33C60O74Si70", "method": "A stack is periodic, with two abrupt interfaces on 3C-SiC(001), and has no native oxide, interlayer, hydrogen or fixed charge. Both of the channel's faces end in Si. The insulator has just enough extra anions to take the electrons of the faces' cut bonds. The insulator was melted and quenched between the faces by the learned potential PET-MAD, with every mass set to 25 u, under restraints that keep the channel whole, its back bonds free of anions, the anions apart and the film unpolarised. Then r²SCAN relaxed it for up to about eight steps at one k-point, with the channel's inner planes held, and lined up the two sides by the potentials at their atoms. The insulator's edges are medians over 6 cells of the glass alone, which PET-MAD quenched and r²SCAN relaxed. They are from PBE0 with 1/ε∞ of exact exchange, in one snapshot of PET-MAD's zero-point and 300 K vibrations. The channel's edges are HSE06's at r²SCAN's lattice, with the valence edge raised as spin–orbit coupling raises r²SCAN's. The code is our DFT code, but for the channel's lattice and spin–orbit shift and the glass's ε∞, which are VASP's.", "check_against_measurements": {"summary": "This method failed its check, against internal photoemission from one group on 12 channels and photoemission from seven groups on silicon. Between channels, a change in the insulator's conduction edge over the channel's valence edge was 0.68 eV off (root mean square), where 0.5 was allowed and predicting no change gives 0.70. A change of insulator was 0.69 eV off for electrons, against 0.64, and 0.87 for holes, against 0.92. Without silica, both were about twice as far off as predicting no change. Against internal photoemission, the conduction edges of insulators other than silica lay 0.5 eV too low on silicon, on average, and 0.5 eV too high on germanium. Barriers for holes were 0.7 eV too high on average, and Al₂O₃'s and HfO₂'s on silicon 0.9 to 2.3 eV too high. Nine of the alloy channels weren't compared, SiGe among them. The channel's gap, which the barrier for electrons subtracts, is unchecked, as are the density, the permittivity and the bonds.", "properties": {}}, "caveats": ["The potential feels no long-range field, and it sets where the ions near the interface end up, and so the interface's dipole. Melting eight pairs again in r²SCAN moved their mean barriers by up to 0.7 eV, and the standard errors leave that out.", "A stack has a gap if r²SCAN gives it over 0.3 eV at its one k-point. The others are averaged in, and the mean is unsound if they are the majority.", "By our own rule, a cell is partly crystallised if its cations' strongest Bragg peak is over half a perfect crystal's. Glassy ones have 0.15 to 0.4 of it, and some lie between.", "The hybrid's gaps of these glasses can miss those of real films by about 2 eV either way. Silica's is 9.9 eV against a measured 8.9 (Afanas'ev and Stesmans, 2000)."], "this_stack": {"electron_barrier_ev": 1.714, "hole_barrier_ev": 1.409, "r2scan_gap_at_one_k_point_ev": 2.168}, "mean_of_all_stacks": {"electron_barrier_ev": 2.11, "hole_barrier_ev": 1.013, "percent_with_a_gap": 100.0}, "partly_crystallised": false, "strongest_bragg_peak_of_the_cations": 0.249, "mean_atom_of_the_channel_faces": {"bonds_to_insulator_anions": 2.05, "bonds_to_insulator_cations": 0.05, "bonds_along_the_face": 0.0, "share_with_under_four_bonds": 0.0}, "largest_force_left_ev_angstrom": 0.047, "quench_ps": 14.1, "structure_from_learned_potential": {"lattice_angstrom": [[8.708, 4.354, 0.0], [-4.354, 8.708, 0.0], [0.0, 0.0, 30.966]], "sites_fractional": [["Si", 0.972, 0.9882, 0.4232], ["Si", 0.325, 0.1049, 0.4269], ["Si", 0.2248, 0.4266, 0.4266], ["Si", 0.512, 0.4983, 0.4151], ["Si", 0.3966, 0.8022, 0.4186], ["Si", 0.6794, 0.8968, 0.4179], ["Si", 0.6054, 0.2027, 0.4159], ["Si", 0.8893, 0.2946, 0.4211], ["Si", 0.7916, 0.6186, 0.4306], ["Si", 0.1088, 0.6996, 0.4204], ["C", 0.249, 0.2539, 0.3935], ["C", 0.3467, 0.9561, 0.3872], ["C", 0.4502, 0.6519, 0.3851], ["C", 0.5544, 0.3489, 0.3821], ["C", 0.6461, 0.0491, 0.3837], ["C", 0.746, 0.7489, 0.3871], ["C", 0.8533, 0.4554, 0.3902], ["C", 0.9465, 0.1447, 0.388], ["C", 0.0461, 0.8499, 0.3874], ["C", 0.1575, 0.5526, 0.3859], ["Si", 0.1007, 0.2002, 0.3541], ["Si", 0.1964, 0.9032, 0.3519], ["Si", 0.3015, 0.601, 0.3499], ["Si", 0.3979, 0.2996, 0.3514], ["Si", 0.4961, 0.0004, 0.35], ["Si", 0.601, 0.6997, 0.3505], ["Si", 0.7072, 0.4035, 0.3509], ["Si", 0.7993, 0.0981, 0.3502], ["Si", 0.8976, 0.7979, 0.3515], ["Si", 0.0015, 0.5003, 0.3529], ["C", 0.15, 0.05, 0.3164], ["C", 0.45, 0.15, 0.3164], ["C", 0.35, 0.45, 0.3164], ["C", 0.65, 0.55, 0.3164], ["C", 0.55, 0.85, 0.3164], ["C", 0.85, 0.95, 0.3164], ["C", 0.75, 0.25, 0.3164], ["C", 0.05, 0.35, 0.3164], ["C", 0.95, 0.65, 0.3164], ["C", 0.25, 0.75, 0.3164], ["Si", 0.0, 0.0, 0.2812], ["Si", 0.3, 0.1, 0.2812], ["Si", 0.2, 0.4, 0.2812], ["Si", 0.5, 0.5, 0.2812], ["Si", 0.4, 0.8, 0.2812], ["Si", 0.7, 0.9, 0.2812], ["Si", 0.6, 0.2, 0.2812], ["Si", 0.9, 0.3, 0.2812], ["Si", 0.8, 0.6, 0.2812], ["Si", 0.1, 0.7, 0.2812], ["C", 0.25, 0.25, 0.2461], ["C", 0.35, 0.95, 0.2461], ["C", 0.45, 0.65, 0.2461], ["C", 0.55, 0.35, 0.2461], ["C", 0.65, 0.05, 0.2461], ["C", 0.75, 0.75, 0.2461], ["C", 0.85, 0.45, 0.2461], ["C", 0.95, 0.15, 0.2461], ["C", 0.05, 0.85, 0.2461], ["C", 0.15, 0.55, 0.2461], ["Si", 0.1, 0.2, 0.2109], ["Si", 0.2, 0.9, 0.2109], ["Si", 0.3, 0.6, 0.2109], ["Si", 0.4, 0.3, 0.2109], ["Si", 0.5, 1.0, 0.2109], ["Si", 0.6, 0.7, 0.2109], ["Si", 0.7, 0.4, 0.2109], ["Si", 0.8, 0.1, 0.2109], ["Si", 0.9, 0.8, 0.2109], ["Si", 1.0, 0.5, 0.2109], ["C", 0.15, 0.05, 0.1758], ["C", 0.45, 0.15, 0.1758], ["C", 0.35, 0.45, 0.1758], ["C", 0.65, 0.55, 0.1758], ["C", 0.55, 0.85, 0.1758], ["C", 0.85, 0.95, 0.1758], ["C", 0.75, 0.25, 0.1758], ["C", 0.05, 0.35, 0.1758], ["C", 0.95, 0.65, 0.1758], ["C", 0.25, 0.75, 0.1758], ["Si", 0.0, 0.0, 0.1406], ["Si", 0.3, 0.1, 0.1406], ["Si", 0.2, 0.4, 0.1406], ["Si", 0.5, 0.5, 0.1406], ["Si", 0.4, 0.8, 0.1406], ["Si", 0.7, 0.9, 0.1406], ["Si", 0.6, 0.2, 0.1406], ["Si", 0.9, 0.3, 0.1406], ["Si", 0.8, 0.6, 0.1406], ["Si", 0.1, 0.7, 0.1406], ["C", 0.25, 0.25, 0.1055], ["C", 0.35, 0.95, 0.1055], ["C", 0.45, 0.65, 0.1055], ["C", 0.55, 0.35, 0.1055], ["C", 0.65, 0.05, 0.1055], ["C", 0.75, 0.75, 0.1055], ["C", 0.85, 0.45, 0.1055], ["C", 0.95, 0.15, 0.1055], ["C", 0.05, 0.85, 0.1055], ["C", 0.15, 0.55, 0.1055], ["Si", 0.0998, 0.198, 0.071], ["Si", 0.196, 0.8997, 0.0688], ["Si", 0.2973, 0.6017, 0.0705], ["Si", 0.3994, 0.3013, 0.0713], ["Si", 0.5028, 0.0041, 0.0689], ["Si", 0.6008, 0.7046, 0.0706], ["Si", 0.6974, 0.4005, 0.0712], ["Si", 0.7978, 0.0995, 0.0686], ["Si", 0.9043, 0.7999, 0.0695], ["Si", 0.0012, 0.498, 0.0719], ["C", 0.1478, 0.0523, 0.0335], ["C", 0.4479, 0.1566, 0.0351], ["C", 0.3481, 0.4518, 0.0363], ["C", 0.6488, 0.5528, 0.0373], ["C", 0.5565, 0.8549, 0.032], ["C", 0.8585, 0.9487, 0.0315], ["C", 0.7415, 0.2531, 0.0335], ["C", 0.0497, 0.3486, 0.0366], ["C", 0.9523, 0.6435, 0.0358], ["C", 0.2445, 0.748, 0.0321], ["Si", 0.9998, 0.027, 0.9944], ["Si", 0.3029, 0.0977, 0.0005], ["Si", 0.2047, 0.3848, 0.0025], ["Si", 0.4946, 0.5176, 0.0031], ["Si", 0.399, 0.8054, 0.0001], ["Si", 0.7194, 0.8799, 0.9958], ["Si", 0.5798, 0.2305, 0.9964], ["Si", 0.894, 0.312, 0.0035], ["Si", 0.801, 0.5894, 0.0035], ["Si", 0.0997, 0.6693, 0.9971], ["Ga", 0.5574, 0.3912, 0.7315], ["Mg", 0.9032, 0.8343, 0.4945], ["O", 0.5476, 0.9834, 0.6253], ["O", 0.7588, 0.6803, 0.5715], ["O", 0.168, 0.5003, 0.4701], ["O", 0.9422, 0.1823, 0.9732], ["O", 0.2497, 0.2434, 0.9752], ["O", 0.5342, 0.5636, 0.75], ["O", 0.5638, 0.8625, 0.7152], ["O", 0.1232, 0.8249, 0.8003], ["O", 0.2916, 0.0904, 0.6621], ["Mg", 0.2635, 0.7167, 0.8293], ["O", 0.6036, 0.4787, 0.6272], ["Mg", 0.4075, 0.4727, 0.6379], ["O", 0.2471, 0.5292, 0.8033], ["O", 0.5834, 0.2762, 0.7785], ["Mg", 0.8379, 0.0427, 0.8348], ["O", 0.8141, 0.9501, 0.4452], ["O", 0.6727, 0.932, 0.8712], ["O", 0.0281, 0.7237, 0.9541], ["O", 0.9566, 0.5025, 0.8022], ["O", 0.3349, 0.0035, 0.5649], ["Ga", 0.1278, 0.6759, 0.5742], ["O", 0.2819, 0.7999, 0.7113], ["O", 0.3997, 0.3419, 0.8372], ["Mg", 0.9067, 0.3395, 0.835], ["O", 0.1936, 0.7214, 0.8868], ["Ga", 0.4055, 0.1067, 0.6122], ["Mg", 0.8896, 0.667, 0.6916], ["O", 0.5424, 0.3852, 0.9756], ["Mg", 0.2123, 0.6816, 0.6645], ["Mg", 0.398, 0.1598, 0.5205], ["Mg", 0.3909, 0.9664, 0.7085], ["O", 0.075, 0.6088, 0.7076], ["O", 0.2711, 0.0659, 0.4752], ["Mg", 0.8652, 0.4964, 0.5825], ["O", 0.8841, 0.0133, 0.6217], ["O", 0.8767, 0.7721, 0.7484], ["Ga", 0.0579, 0.8457, 0.9011], ["Mg", 0.1891, 0.0056, 0.8248], ["O", 0.6458, 0.5297, 0.4431], ["O", 0.775, 0.3018, 0.5994], ["O", 0.0753, 0.029, 0.7208], ["O", 0.3704, 0.1296, 0.745], ["O", 0.1732, 0.204, 0.8049], ["O", 0.0926, 0.779, 0.6242], ["Ga", 0.714, 0.9682, 0.6545], ["O", 0.9348, 0.1628, 0.535], ["O", 0.7466, 0.7175, 0.9735], ["O", 0.3492, 0.9508, 0.9758], ["O", 0.4318, 0.6922, 0.6405], ["Mg", 0.6334, 0.6746, 0.6232], ["O", 0.9137, 0.7292, 0.876], ["Ga", 0.9146, 0.1754, 0.5925], ["O", 0.7196, 0.33, 0.707], ["Mg", 0.7589, 0.7965, 0.9087], ["Mg", 0.0061, 0.1651, 0.9069], ["O", 0.7553, 0.7068, 0.4787], ["O", 0.7412, 0.244, 0.445], ["Mg", 0.9042, 0.8208, 0.599], ["Mg", 0.1923, 0.3509, 0.5862], ["O", 0.0618, 0.2418, 0.6253], ["O", 0.8854, 0.5088, 0.6488], ["O", 0.9687, 0.6599, 0.4484], ["Mg", 0.0782, 0.0567, 0.6576], ["O", 0.687, 0.9823, 0.7911], ["Mg", 0.0992, 0.8312, 0.7386], ["O", 0.8067, 0.4488, 0.5201], ["O", 0.4482, 0.6586, 0.9758], ["O", 0.8268, 0.1993, 0.8772], ["O", 0.517, 0.5207, 0.5362], ["O", 0.2528, 0.7608, 0.4465], ["O", 0.8518, 0.4522, 0.9756], ["O", 0.5364, 0.8543, 0.4447], ["O", 0.2464, 0.3009, 0.5262], ["O", 0.9947, 0.3074, 0.4604], ["Mg", 0.6871, 0.0937, 0.9099], ["O", 0.042, 0.9794, 0.4702], ["Ga", 0.7295, 0.8874, 0.7412], ["Mg", 0.0999, 0.1779, 0.4994], ["O", 0.4752, 0.1613, 0.4452], ["Ga", 0.4262, 0.1908, 0.8004], ["Ga", 0.7428, 0.3842, 0.6527], ["O", 0.3984, 0.2912, 0.6024], ["Mg", 0.9966, 0.4766, 0.4994], ["O", 0.5846, 0.2069, 0.5308], ["Ga", 0.0545, 0.1747, 0.7571], ["Mg", 0.4581, 0.7002, 0.7118], ["Mg", 0.075, 0.5698, 0.9075], ["Ga", 0.2127, 0.3697, 0.837], ["O", 0.0547, 0.5077, 0.5595], ["O", 0.7689, 0.0409, 0.7055], ["O", 0.5711, 0.1399, 0.955], ["Mg", 0.2068, 0.8869, 0.5142], ["O", 0.3985, 0.023, 0.828], ["O", 0.3868, 0.4486, 0.4457], ["Mg", 0.4583, 0.5307, 0.8076], ["O", 0.0574, 0.983, 0.9475], ["Mg", 0.7645, 0.2487, 0.5119], ["Mg", 0.0635, 0.4289, 0.6665], ["Mg", 0.9484, 0.7021, 0.8116], ["Ga", 0.6805, 0.5946, 0.5215], ["Mg", 0.3303, 0.5029, 0.5123], ["O", 0.034, 0.0057, 0.8655], ["O", 0.4083, 0.3795, 0.6944], ["Mg", 0.7327, 0.1739, 0.751], ["O", 0.1224, 0.319, 0.7203], ["O", 0.8955, 0.1881, 0.788], ["Mg", 0.3885, 0.8226, 0.5919], ["O", 0.7742, 0.7848, 0.6528], ["O", 0.7519, 0.9508, 0.9505], ["O", 0.2121, 0.5032, 0.6306], ["O", 0.1573, 0.5184, 0.9731], ["O", 0.0244, 0.811, 0.5418], ["Ga", 0.5463, 0.8997, 0.828], ["Mg", 0.5719, 0.3535, 0.5726], ["Mg", 0.1022, 0.4998, 0.7592], ["O", 0.0789, 0.371, 0.8802], ["O", 0.2899, 0.7139, 0.5451], ["O", 0.4659, 0.7299, 0.8251], ["Ga", 0.2925, 0.2369, 0.7036]]}, "structure_after_r2scan": {"lattice_angstrom": [[8.708, 4.354, 0.0], [-4.354, 8.708, 0.0], [0.0, 0.0, 30.966]], "sites_fractional": [["Si", 0.9736, 0.9862, 0.4233], ["Si", 0.3253, 0.1022, 0.4273], ["Si", 0.2239, 0.4258, 0.4274], ["Si", 0.5121, 0.4976, 0.4157], ["Si", 0.3983, 0.8008, 0.4188], ["Si", 0.6806, 0.8964, 0.4179], ["Si", 0.6052, 0.202, 0.416], ["Si", 0.8902, 0.2919, 0.4215], ["Si", 0.7933, 0.6179, 0.4314], ["Si", 0.1102, 0.7003, 0.4203], ["C", 0.2486, 0.2527, 0.3939], ["C", 0.348, 0.9544, 0.3873], ["C", 0.4508, 0.6507, 0.3852], ["C", 0.5545, 0.3488, 0.3825], ["C", 0.6468, 0.0488, 0.3839], ["C", 0.7469, 0.7482, 0.3873], ["C", 0.8546, 0.4537, 0.3907], ["C", 0.9464, 0.1431, 0.388], ["C", 0.0477, 0.8498, 0.387], ["C", 0.1579, 0.5518, 0.3862], ["Si", 0.1005, 0.1996, 0.3544], ["Si", 0.1973, 0.903, 0.352], ["Si", 0.3017, 0.6005, 0.3502], ["Si", 0.3981, 0.2994, 0.3519], ["Si", 0.4967, 0.0004, 0.3503], ["Si", 0.6016, 0.6994, 0.3509], ["Si", 0.7073, 0.4031, 0.3514], ["Si", 0.7997, 0.0977, 0.3505], ["Si", 0.8982, 0.7978, 0.3518], ["Si", 0.0019, 0.4997, 0.3533], ["C", 0.15, 0.05, 0.3164], ["C", 0.45, 0.15, 0.3164], ["C", 0.35, 0.45, 0.3164], ["C", 0.65, 0.55, 0.3164], ["C", 0.55, 0.85, 0.3164], ["C", 0.85, 0.95, 0.3164], ["C", 0.75, 0.25, 0.3164], ["C", 0.05, 0.35, 0.3164], ["C", 0.95, 0.65, 0.3164], ["C", 0.25, 0.75, 0.3164], ["Si", 0.0, 0.0, 0.2812], ["Si", 0.3, 0.1, 0.2812], ["Si", 0.2, 0.4, 0.2812], ["Si", 0.5, 0.5, 0.2812], ["Si", 0.4, 0.8, 0.2812], ["Si", 0.7, 0.9, 0.2812], ["Si", 0.6, 0.2, 0.2812], ["Si", 0.9, 0.3, 0.2812], ["Si", 0.8, 0.6, 0.2812], ["Si", 0.1, 0.7, 0.2812], ["C", 0.25, 0.25, 0.2461], ["C", 0.35, 0.95, 0.2461], ["C", 0.45, 0.65, 0.2461], ["C", 0.55, 0.35, 0.2461], ["C", 0.65, 0.05, 0.2461], ["C", 0.75, 0.75, 0.2461], ["C", 0.85, 0.45, 0.2461], ["C", 0.95, 0.15, 0.2461], ["C", 0.05, 0.85, 0.2461], ["C", 0.15, 0.55, 0.2461], ["Si", 0.1, 0.2, 0.2109], ["Si", 0.2, 0.9, 0.2109], ["Si", 0.3, 0.6, 0.2109], ["Si", 0.4, 0.3, 0.2109], ["Si", 0.5, 1.0, 0.2109], ["Si", 0.6, 0.7, 0.2109], ["Si", 0.7, 0.4, 0.2109], ["Si", 0.8, 0.1, 0.2109], ["Si", 0.9, 0.8, 0.2109], ["Si", 1.0, 0.5, 0.2109], ["C", 0.15, 0.05, 0.1758], ["C", 0.45, 0.15, 0.1758], ["C", 0.35, 0.45, 0.1758], ["C", 0.65, 0.55, 0.1758], ["C", 0.55, 0.85, 0.1758], ["C", 0.85, 0.95, 0.1758], ["C", 0.75, 0.25, 0.1758], ["C", 0.05, 0.35, 0.1758], ["C", 0.95, 0.65, 0.1758], ["C", 0.25, 0.75, 0.1758], ["Si", 0.0, 0.0, 0.1406], ["Si", 0.3, 0.1, 0.1406], ["Si", 0.2, 0.4, 0.1406], ["Si", 0.5, 0.5, 0.1406], ["Si", 0.4, 0.8, 0.1406], ["Si", 0.7, 0.9, 0.1406], ["Si", 0.6, 0.2, 0.1406], ["Si", 0.9, 0.3, 0.1406], ["Si", 0.8, 0.6, 0.1406], ["Si", 0.1, 0.7, 0.1406], ["C", 0.25, 0.25, 0.1055], ["C", 0.35, 0.95, 0.1055], ["C", 0.45, 0.65, 0.1055], ["C", 0.55, 0.35, 0.1055], ["C", 0.65, 0.05, 0.1055], ["C", 0.75, 0.75, 0.1055], ["C", 0.85, 0.45, 0.1055], ["C", 0.95, 0.15, 0.1055], ["C", 0.05, 0.85, 0.1055], ["C", 0.15, 0.55, 0.1055], ["Si", 0.0999, 0.1974, 0.0708], ["Si", 0.1962, 0.8992, 0.0687], ["Si", 0.2973, 0.601, 0.0703], ["Si", 0.3997, 0.3007, 0.0711], ["Si", 0.503, 0.0033, 0.0688], ["Si", 0.6013, 0.7037, 0.0704], ["Si", 0.6975, 0.3993, 0.0711], ["Si", 0.7984, 0.0988, 0.0685], ["Si", 0.9042, 0.7992, 0.0695], ["Si", 0.0014, 0.4973, 0.0718], ["C", 0.148, 0.0514, 0.0338], ["C", 0.4486, 0.1555, 0.0353], ["C", 0.348, 0.4509, 0.0365], ["C", 0.6486, 0.5512, 0.0376], ["C", 0.5568, 0.8538, 0.0322], ["C", 0.8586, 0.9478, 0.0318], ["C", 0.7422, 0.252, 0.0338], ["C", 0.0497, 0.3476, 0.0368], ["C", 0.9523, 0.6425, 0.0362], ["C", 0.2442, 0.7469, 0.0325], ["Si", 0.001, 0.0244, 0.9944], ["Si", 0.3028, 0.0971, 0.0009], ["Si", 0.2044, 0.3843, 0.0029], ["Si", 0.4949, 0.5154, 0.0034], ["Si", 0.399, 0.8036, 0.0006], ["Si", 0.7195, 0.879, 0.996], ["Si", 0.581, 0.2281, 0.9966], ["Si", 0.8946, 0.3095, 0.0036], ["Si", 0.8013, 0.5873, 0.0041], ["Si", 0.0992, 0.6681, 0.9975], ["Ga", 0.5608, 0.3644, 0.733], ["Mg", 0.9086, 0.8278, 0.4943], ["O", 0.5457, 0.9554, 0.6247], ["O", 0.7607, 0.6578, 0.574], ["O", 0.1668, 0.4945, 0.4717], ["O", 0.9422, 0.1791, 0.9737], ["O", 0.2504, 0.2429, 0.976], ["O", 0.5346, 0.537, 0.7512], ["O", 0.5613, 0.8373, 0.7168], ["O", 0.124, 0.7991, 0.8015], ["O", 0.2919, 0.0643, 0.6631], ["Mg", 0.2661, 0.6931, 0.8309], ["O", 0.6051, 0.4528, 0.6293], ["Mg", 0.4094, 0.4448, 0.6398], ["O", 0.248, 0.5037, 0.8058], ["O", 0.5838, 0.2478, 0.7797], ["Mg", 0.837, 0.0215, 0.8354], ["O", 0.8161, 0.9453, 0.4456], ["O", 0.6728, 0.9137, 0.8721], ["O", 0.026, 0.7245, 0.9551], ["O", 0.956, 0.4812, 0.8035], ["O", 0.333, 0.9832, 0.5651], ["Ga", 0.1275, 0.6637, 0.5735], ["O", 0.2819, 0.7714, 0.7124], ["O", 0.4017, 0.3133, 0.8393], ["Mg", 0.9063, 0.3171, 0.8347], ["O", 0.1951, 0.7065, 0.8884], ["Ga", 0.4042, 0.0826, 0.613], ["Mg", 0.8895, 0.6404, 0.6932], ["O", 0.5426, 0.3827, 0.9761], ["Mg", 0.2115, 0.6544, 0.6653], ["Mg", 0.3985, 0.1494, 0.5218], ["Mg", 0.3875, 0.9392, 0.7102], ["O", 0.0748, 0.5843, 0.7096], ["O", 0.2751, 0.0578, 0.4756], ["Mg", 0.8673, 0.4744, 0.5845], ["O", 0.8812, 0.9889, 0.622], ["O", 0.8754, 0.7464, 0.7497], ["Ga", 0.0604, 0.8321, 0.9024], ["Mg", 0.1895, 0.9799, 0.8256], ["O", 0.6462, 0.5296, 0.4434], ["O", 0.776, 0.2776, 0.6006], ["O", 0.0766, 0.0018, 0.7222], ["O", 0.367, 0.1019, 0.7467], ["O", 0.173, 0.1796, 0.8068], ["O", 0.0903, 0.7537, 0.6255], ["Ga", 0.712, 0.9422, 0.6548], ["O", 0.9371, 0.1487, 0.5355], ["O", 0.7459, 0.7151, 0.9745], ["O", 0.3494, 0.9494, 0.9768], ["O", 0.433, 0.6662, 0.6416], ["Mg", 0.6344, 0.6478, 0.625], ["O", 0.9155, 0.7061, 0.8779], ["Ga", 0.9148, 0.1513, 0.593], ["O", 0.7227, 0.3035, 0.7086], ["Mg", 0.7637, 0.7847, 0.9103], ["Mg", 0.0043, 0.1495, 0.9067], ["O", 0.7604, 0.6966, 0.4815], ["O", 0.7413, 0.2419, 0.4452], ["Mg", 0.9024, 0.7973, 0.6003], ["Mg", 0.1925, 0.3306, 0.5878], ["O", 0.0618, 0.2157, 0.6263], ["O", 0.8867, 0.4829, 0.6506], ["O", 0.9699, 0.6628, 0.4479], ["Mg", 0.077, 0.0317, 0.659], ["O", 0.6888, 0.956, 0.7917], ["Mg", 0.1, 0.8024, 0.7395], ["O", 0.8091, 0.4311, 0.5218], ["O", 0.4483, 0.657, 0.9766], ["O", 0.825, 0.181, 0.8768], ["O", 0.5208, 0.5032, 0.5375], ["O", 0.255, 0.7581, 0.4468], ["O", 0.8518, 0.4502, 0.9762], ["O", 0.5386, 0.8517, 0.4448], ["O", 0.2457, 0.2898, 0.5272], ["O", 0.9957, 0.2986, 0.4611], ["Mg", 0.6815, 0.0818, 0.909], ["O", 0.044, 0.9758, 0.4702], ["Ga", 0.7288, 0.8614, 0.7414], ["Mg", 0.1011, 0.1658, 0.4992], ["O", 0.4751, 0.1606, 0.4451], ["Ga", 0.4258, 0.1637, 0.8016], ["Ga", 0.7448, 0.3574, 0.6542], ["O", 0.4008, 0.2663, 0.6025], ["Mg", 0.0001, 0.4585, 0.502], ["O", 0.587, 0.1887, 0.5316], ["Ga", 0.0567, 0.1485, 0.7583], ["Mg", 0.4586, 0.6733, 0.7122], ["Mg", 0.0671, 0.5573, 0.9066], ["Ga", 0.215, 0.3437, 0.8394], ["O", 0.0563, 0.4929, 0.562], ["O", 0.7674, 0.0152, 0.7057], ["O", 0.5741, 0.1367, 0.9554], ["Mg", 0.2144, 0.8767, 0.5166], ["O", 0.399, 0.9958, 0.8294], ["O", 0.3863, 0.4492, 0.4462], ["Mg", 0.4593, 0.5041, 0.809], ["O", 0.0606, 0.9804, 0.9477], ["Mg", 0.7658, 0.2324, 0.5121], ["Mg", 0.0641, 0.4025, 0.6686], ["Mg", 0.9464, 0.6804, 0.8124], ["Ga", 0.6848, 0.5783, 0.5227], ["Mg", 0.3321, 0.4914, 0.5137], ["O", 0.0309, 0.985, 0.8656], ["O", 0.4136, 0.3486, 0.6956], ["Mg", 0.7333, 0.1463, 0.7517], ["O", 0.1245, 0.2931, 0.7221], ["O", 0.8962, 0.164, 0.7884], ["Mg", 0.3968, 0.8016, 0.5931], ["O", 0.7734, 0.7592, 0.655], ["O", 0.754, 0.9463, 0.9503], ["O", 0.2151, 0.4728, 0.6342], ["O", 0.1558, 0.5176, 0.9736], ["O", 0.0276, 0.8007, 0.5423], ["Ga", 0.5484, 0.8742, 0.8288], ["Mg", 0.575, 0.3336, 0.5736], ["Mg", 0.1033, 0.4752, 0.7611], ["O", 0.0787, 0.3506, 0.8816], ["O", 0.2933, 0.6967, 0.5463], ["O", 0.4698, 0.7029, 0.8271], ["Ga", 0.2936, 0.2104, 0.7048]]}, "definitions": "The barrier for holes is the channel's valence edge less the insulator's, and that for electrons is the insulator's conduction edge less the channel's. By our own rule, the glass's valence edge passes over one filled level for every 20 anions, which in oxides usually puts it 0.2 to 0.7 eV under the highest, and with nitrogen can put it further. Its conduction edge passes over up to as many empty levels that are spread over fewer than ten atoms.", "run_times": ["r²SCAN and HSE06 on the channel's crystal in our DFT code (8 atoms): 9 s on 16 vCPUs (AMD EPYC).", "melt, quench and vibrations of the glass with PET-MAD, 6 runs (129 atoms): 2,548 to 2,621 s each on 4 vCPUs (AMD EPYC).", "r²SCAN relaxation of the glass in our DFT code, 6 runs (129 atoms): 105 to 604 s each on 16 vCPUs (AMD EPYC, Intel Xeon).", "levels of the glass in our DFT code, once with HSE06 and twice with dielectric-dependent PBE0, 6 runs (129 atoms): 422 to 652 s each on 16 vCPUs (AMD EPYC, Intel Xeon).", "melt and quench of the insulator on the channel with PET-MAD, 10 runs (251 atoms): 547 to 1,607 s each on 16 vCPUs (AMD EPYC, Intel Xeon).", "r²SCAN relaxation of the stack in our DFT code, 10 runs (251 atoms): 83 to 375 s each on 16 vCPUs (AMD EPYC, Intel Xeon)."]}